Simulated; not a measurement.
{"formula": "Ba2ScTaO6", "space_group": "Fm-3m", "property": "effective masses", "method": {"name": "r²SCAN without spin–orbit coupling or phonons, as the bare bands' conductivity masses, averaged over each edge's carriers at 300 K", "program": "The DFT code and BoltzTraP2 26.3.1", "known_error": "In our tests against HSE06 with spin–orbit coupling, r²SCAN's mean masses were 8% off for the electrons of 12 semiconductors and 13% off for the holes of nine, which were mostly too light."}, "notes": ["The distance to the next band is the least at one k-point, among the states within 0.1 eV of the edge.", "Spin–orbit coupling on its heavy atoms can change the masses markedly.", "The remaining notes are on the crystal's structure and ground state.", "In a wide-gap oxide of Ti, V, Nb, Ta, Mo or W, the gap in r²SCAN is typically 0 to 15% below the measured edge of absorption, by our tests."], "structure": {"cell": {"a": 8.237}, "sites": [["Ba", "8c", 0.25, 0.25, 0.25], ["Sc", "4a", 0, 0, 0], ["Ta", "4b", 0.5, 0.5, 0.5], ["O", "24e", 0.2574, 0, 0]], "relaxed_in": "r²SCAN", "starting_structure": "a calculated one from the Materials Project"}, "values": {"electron_mass_mₑ": 0.66, "electron_density_of_states_mass_mₑ": 2.2, "effective_density_of_conduction_states_at_300_K_per_cm3": 7.9e+19, "conduction_bottom_at": "Γ", "distance_to_the_next_conduction_band_eV": 0.0, "hole_mass_mₑ": 2.1, "hole_density_of_states_mass_mₑ": 7.0, "effective_density_of_valence_states_at_300_K_per_cm3": 4.6e+20, "valence_top_at": "Γ", "distance_to_the_next_valence_band_eV": 0.0}, "ground_state": {"method": "r²SCAN", "program": "dft", "energy_above_hull_meV_per_atom": 0, "magnetic_order": "none"}, "notes_on_the_results": {"notes": ["Three bands meet at the conduction bottom.", "Three bands meet at the valence top."]}, "run_times": {"this_property": ["r²SCAN single point with band energies, 3 runs (10 atoms, 4×4×4 k-mesh): from 6 s (bands at 20 k-points) to 10 s (bands at 103 k-points) on 4 vCPUs (AMD EPYC), summing to 25 s.", "r²SCAN single point with band energies, 3 runs (10 atoms, 4×4×4 k-mesh): from 7 s (bands at 178 k-points) to 11 s (bands at 320 k-points) on 16 vCPUs (AMD EPYC), summing to 28 s.", "BoltzTraP2, band interpolation and Boltzmann transport (10 atoms, 9 bands, 371 irreducible k-points): 14 s on 4 vCPUs (AMD EPYC).", "Together these used 10 vCPU-minutes."]}}